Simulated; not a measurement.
{"formula": "V3Si", "space_group": "Pm-3n", "property": "surface energy and work function", "of": {"face": "(1 1 0)", "terminations": ["Si, with V at 0.83 Å beneath it as cut", "V, with V at 0.83 Å and V at 1.65 Å beneath it as cut"]}, "method": {"name": "r²SCAN on a slab", "program": "dft", "known_error": "In our r²SCAN tests on four faces of Fe and Ni, work functions were 0.25 to 1.0 eV too low, and Fe's mean surface energy matched measurement; other magnets' are untested."}, "notes": ["The slab was started in the crystal's magnetic order, and no other was tried at the face.", "The surface stress is rough: in our test on one face of a metal, it went from 0.8 to 1.9 N/m with the mesh and the thickness.", "The slab's two sides differ, so its energy and stress are their means, and any pair of numbers is in the order of the terminations.", "The slab is bare and stoichiometric. A learned potential (PET-OMat) chose its cut and starting positions, from which r²SCAN relaxed it, with its middle held. A reconstruction may have been missed, and no other thickness was tried."], "caution": "Some of these results are doubtful; see the notes after them.", "structure": {"cell": {"a": 4.677}, "sites": [["V", "6c", 0.25, 0, 0.5], ["Si", "2a", 0, 0, 0]], "relaxed_in": "r²SCAN", "starting_structure": "a measured one from the Crystallography Open Database", "slab": {"atoms": 32, "thickness_A": 13.2, "surface_cell": {"a": 4.68, "b": 6.61, "gamma": 90.0}}}, "values": {"mean_surface_energy_J_per_m2": 2.65, "work_function_eV": [4.89, 3.76], "mean_tensile_surface_stress_averaged_over_directions_N_per_m": 2.1, "outer_atoms_move_out_from_slab_middle_A": [{"Si": -0.2}, {"V": -0.02}]}, "measured": ["Measured on V3Si (A15 (beta-tungsten structure), Pm-3n): work function 4.4 eV ((001) face, previous measurement quoted)."], "ground_state": {"method": "r²SCAN", "program": "dft", "energy_above_hull_meV_per_atom": 0, "magnetic_order": "ferromagnetic", "kind_of_order_is_decided_in_this_method": false}, "notes_on_the_results": {"notes": ["The cut breaks 38.8 V–Si (2.61 Å) and 32.3 V–V (2.34 to 2.86 Å) bonds per nm², for the two new faces together.", "Another cut of this face gives 2.73 J/m².", "Another cut of this face, which the learned potential puts about as low or lower, wasn't calculated to the end or failed a check.", "The remaining notes are on the crystal's structure and ground state.", "The magnetic order is undecided, since the lowest states are too close to rank with confidence. DFT often gives a metal weak moments that the real one lacks, so this one's may not be real."]}, "run_times": {"this_property": ["The learned potential PET-OMat, first guess at the structure, which DFT may not use (8 atoms): 6 s on 4 vCPUs (AMD EPYC).", "The learned potential PET-OMat, screening and relaxations of candidate slabs, 3 runs (at most 96 atoms): from 41 s (1 face) to 80 s (8 faces) on 16 vCPUs (Intel Xeon), summing to 2.8 min.", "r²SCAN relaxation in a fixed cell, 4 runs (spin-polarised, cell with vacuum): from 5.4 min (24 atoms, 64 k-points, 5 steps) to 22 min (64 atoms, 24 k-points, 5 steps) on 16 vCPUs (AMD EPYC), summing to 55 min.", "r²SCAN relaxation in a fixed cell, 2 runs (spin-polarised, cell with vacuum): 29 min (48 atoms, 36 k-points, 5 steps) and 3.3 h (64 atoms, 24 k-points, 7 steps) on 32 vCPUs (AMD EPYC).", "r²SCAN single point, 9 runs (spin-polarised): from 44 s (16 atoms, 1,134 k-points) to 31 min (64 atoms, 60 k-points, cell with vacuum) on 16 vCPUs, summing to 1.8 h.", "r²SCAN single point, 3 runs (8 atoms, spin-polarised): from 83 s (2,016 k-points) to 3.2 min (1,944 k-points) on 4 vCPUs (AMD EPYC), summing to 7.5 min.", "r²SCAN relaxation in a fixed cell, with its SCF unconverged, 3 runs (spin-polarised, cell with vacuum): from 24 min (64 atoms, 24 k-points) to 47 min (48 atoms, 36 k-points, 3 steps) on 16 vCPUs (AMD EPYC), summing to 1.8 h.", "r²SCAN relaxation in a fixed cell, unfinished (64 atoms, 24 k-points, spin-polarised, cell with vacuum): 5.0 h on 32 vCPUs (AMD EPYC).", "Together these used 356 vCPU-hours.", "These runs were for 7 cuts of its faces together."]}}